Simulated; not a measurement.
{"subject": "A step of wet etching: the Si–C bond of Si(OSiH₃)₂(OH)–CH₃, attacked in water by water, helped by ethylenediamine, with 3 further water molecules", "context": "The cluster is a free molecule that stands for one site of a low-k organosilicate, with no lattice to hold it. The etchant is met in amine etchants and strippers. Clusters and etchants are crossed systematically, so this needn't be a workable etch, and one step's rate isn't a film's etch rate.", "cluster_smiles": "O[Si:1](O[SiH3])(O[SiH3])[CH3:2]", "etchant_smiles": "[OH2:3].NCCN", "numbered_atoms": "1 is the centre, 2 leaves it, and 3 or an atom like it attacks. Protons on N, O, S and halogens are free to move, so the names are of the starting forms.", "total_charge": 0, "method": {"search": "A learned potential (OrbMol-v2), with a correction for the solvent that we fitted to DFT, searched at random for the complexes, intermediates and saddles, with protons passing directly or by way of the other molecules. It kept only paths on which the named etchant breaks the named bond, though a water may bind the centre too, and which leave the cluster's other bonds whole. So an attack by another of the molecules, on another bond or on a capping group may be faster. Most of that search ran on a quicker network that we taught to copy the potential, which then refined the lowest. All structures are closed shells, so no path by way of radicals, or of the solid's own electrons and holes, was searched.", "structures_and_vibrations": "B3LYP-D4 in PySCF, in a C-PCM continuum of water with SMD's radii (but at least 2 Å for metals), then converged the lowest candidates, followed each saddle downhill to both its ends by relaxations in short steps, and gave the vibrations, by differences of its forces. Its basis is def2-SVP on H to F, and def2-TZVP on heavier atoms without the main groups' f functions, with diffuse functions on N, chalcogens and halogens. Every structure, vibration and energy here is from DFT or beyond. ", "energies": "Final energies are single points by PySCF, in the def2-TZVPD basis with density fitting, in SMD's continuum of water at 25 °C, with SMD18's radii for Br and I and at least 2 Å for each metal. Elements past Kr have def2's scalar-relativistic core potentials, and there is no other relativity, no spin–orbit coupling and no counterpoise correction. The second continuum is C-PCM, with 1.2 times the van der Waals radii (1.32 Å for H, and at least 2.4 Å for metals) and no surface tensions. The values in a vacuum are on the same structures. There most ions with two or more negative charges don't bind their last electrons, which only the basis holds in. CCSD(T) is a composite estimate of its basis limit in a vacuum, with ωB97M-V's solvation energy added: Hartree–Fock in quadruple zeta, MP2's correlation extrapolated from triple and quadruple zeta (both by PySCF), and Psi4's DLPNO-CCSD(T) less its local MP2 in triple zeta, with its normal cut-offs, but for a tight one on pairs and looser ones on triples. The bases are jun-cc-pV(n+d)Z for H, B to F and Al to Cl, cc-pwCVnZ for the d block, and aug-cc-pwCVnZ less its highest diffuse shell for the heavier p block, with core potentials from Cu on. The d block's outer cores and the heavier p block's d shells are correlated, and other cores are frozen. On 14 small reactions of ours, the local approximation was 0.014 eV (0.6% of their mean size) from canonical CCSD(T) on average, and at most 0.04 eV (3%), and bound every complex a little too weakly.", "charges_and_bond_orders": "Charges, Wiberg's bond orders (both in intrinsic atomic orbitals) and frontier levels are ωB97M-V's in SMD. Atoms are numbered by their lines in that point's own structure, and angles are in degrees.", "free_energies": "A free energy adds to each method's energy the zero-point and thermal terms of a rigid rotor and harmonic oscillator, with Grimme's free-rotor entropy for soft modes, at 1 mol/L. Each state is the lowest arrangement that was found for it, with no symmetry number or entropy of conformers, so values are for one bond. Changes of conformer and of hydrogen bonds, the moves of protons away from an intermediate's centre or within the reactants' and products' complexes, and a metal's uptake of water are all taken to be fast.", "barriers_and_rates": "The barrier is the largest rise in free energy along the path, from the separate reactants, their complex, or any intermediate that is reached before that rise's top. B3LYP-D4, with estimated thermal terms, judges which minima off the path are so reached. But where such a minimum seemed deep enough to raise the barrier, and its way in lay within about 30 kJ/mol of that top, ωB97M-V at 25 °C settles it for all methods. Every method's barrier is along the path that is lowest by ωB97M-V, which needn't be its own lowest. Rates are Eyring's, with no tunnelling or recrossing. The continuum is that of pure water at 25 °C at every temperature, which is a rough stand-in for a hot or concentrated bath, and its own entropy is counted in the energy. Bringing molecules together costs a gas's entropy here, so a barrier from the separate reactants probably grows too fast with temperature, by roughly 15 kJ/mol in 100 K, and these rates give no reliable activation energy."}, "known_errors": "These calculations missed their check against measurements, in every method. On 31 measured rates of molecules in water, ωB97M-V's barriers are 13 kJ/mol (17%) off on average, which is over a hundredfold in rate. It orders 49 of 53 clearly different pairs of molecules' rates rightly, but its differences are about as far off as the measured ones are large. Against 19 etch rates of Si, Ge and their compounds, each taken as one site's barrier, it's 27 kJ/mol (30%) off, and orders only 16 of 21 clear pairs rightly, so it doesn't predict selectivities. Its 22 activation energies are 30 kJ/mol (51%) too low on average. No molecule tested an oxidation, fluoride's attack on Si, or any bond of Si or Ge but Si–O, and nothing tested HfO₂, ZrO₂, a low-k film or any III–V compound but AlN. Water's own path also runs in such a bath, so a barrier above water's doesn't mean that this etchant slows the step. In our own tests, three new searches in place of the one, with an earlier and less thorough way of following them up, moved 102 barriers by 4 kJ/mol (6%) on average, 13 of them by over 10, and by at most 26. Converging and vibrating the structures again in a triple-zeta basis on every atom moved 21 smaller cases' barriers by 1.2 kJ/mol (1.4%) on average, and by at most 4. The forces leave out the grid's response. Adding it, on a finer grid, moved 34 structures' free energies by 0.3 kJ/mol on average (0.4% of a typical barrier), and by at most 3.", "separate_reactants": {"about": "The zero of every level is the cluster alone at 1 mol/L, and the etchant together with its waters at 1 mol/L, each in the continuum.", "cluster": {"centre": "Si2", "centre's_charge": 1.85, "centre's_neighbours": [{"atoms": "Si2–C1", "group": "CH₃, which leaves", "length_ang": 1.836, "bond_order": 0.81, "charge": -0.94}, {"atoms": "Si2–O3", "group": "OH", "length_ang": 1.646, "bond_order": 0.76, "charge": -0.91, "hydrogen_bonds_accepted": 0, "angle_from_the_leaving_atom": 108}, {"atoms": "Si2–O4", "group": "O(Si)", "length_ang": 1.638, "bond_order": 0.72, "charge": -1.02, "hydrogen_bonds_accepted": 0, "angle_from_the_leaving_atom": 112}, {"atoms": "Si2–O6", "group": "O(Si)", "length_ang": 1.639, "bond_order": 0.72, "charge": -1.02, "hydrogen_bonds_accepted": 0, "angle_from_the_leaving_atom": 110}], "highest_filled_eV": -10.955, "lowest_empty_eV": 0.766, "imaginary_modes_counted_as_real_per_cm": ["15i"]}, "etchant_with_its_waters": {"molecules": "C₂H₈N₂ + 4 H₂O", "highest_filled_eV": -9.673}}, "mechanism": "associative: the centre takes a new group, and the bond breaks afterwards", "lowest_path_found": [{"point": "the reactants' complex", "molecules": "Si₃CH₉O₃⁻ + C₂H₉N₂⁺ + 4 H₂O", "free_energy_at_25_C_kJ_per_mol": {"ωB97M-V": 12.6, "PBE0-D3(BJ)": 5.4, "r²SCAN-D4": 2.7, "LC-ωPBE-D3(BJ)": 10.3, "ωB97M-V in C-PCM": 12.7}, "energy_without_thermal_terms_by_ωB97M-V_kJ_per_mol": -59.1, "centre": "Si2", "centre's_charge": 1.79, "centre's_neighbours": [{"atoms": "Si2–C7", "group": "CH₃, which leaves", "length_ang": 1.853, "bond_order": 0.78, "charge": -0.94}, {"atoms": "Si2–O1", "group": "O", "length_ang": 1.594, "bond_order": 0.93, "charge": -1.03, "hydrogen_bonds_accepted": 3, "angle_from_the_leaving_atom": 114}, {"atoms": "Si2–O3", "group": "O(Si)", "length_ang": 1.666, "bond_order": 0.67, "charge": -1.02, "hydrogen_bonds_accepted": 0, "angle_from_the_leaving_atom": 108}, {"atoms": "Si2–O5", "group": "O(Si)", "length_ang": 1.662, "bond_order": 0.67, "charge": -1.02, "hydrogen_bonds_accepted": 0, "angle_from_the_leaving_atom": 107}], "imaginary_modes_counted_as_real_per_cm": ["4i"]}, {"point": "saddle 1", "what": "Between the two ends of its descents, Si2–O13 forms and H28 moves from O13 to N9.", "unstable_mode_per_cm": "633i", "that_mode_mostly_changes": ["N9–H28", "O13–H28"], "free_energy_at_25_C_kJ_per_mol": {"ωB97M-V": 56.9, "PBE0-D3(BJ)": 57.8, "r²SCAN-D4": 49.5, "LC-ωPBE-D3(BJ)": 57.7, "ωB97M-V in C-PCM": 57.7}, "energy_without_thermal_terms_by_ωB97M-V_kJ_per_mol": -2.7, "centre": "Si2", "centre's_charge": 1.76, "centre's_neighbours": [{"atoms": "Si2–C7", "group": "CH₃, which leaves", "length_ang": 1.863, "bond_order": 0.8, "charge": -0.91}, {"atoms": "Si2–O1", "group": "OH", "length_ang": 1.659, "bond_order": 0.75, "charge": -0.9, "hydrogen_bonds_accepted": 1, "angle_from_the_leaving_atom": 121}, {"atoms": "Si2–O3", "group": "O(Si)", "length_ang": 1.668, "bond_order": 0.68, "charge": -1.01, "hydrogen_bonds_accepted": 0, "angle_from_the_leaving_atom": 119}, {"atoms": "Si2–O5", "group": "O(Si)", "length_ang": 1.717, "bond_order": 0.6, "charge": -1.03, "hydrogen_bonds_accepted": 0, "angle_from_the_leaving_atom": 100}, {"atoms": "Si2–O13", "group": "OH₂", "length_ang": 2.193, "bond_order": 0.25, "charge": -0.76, "hydrogen_bonds_accepted": 1, "angle_from_the_leaving_atom": 84}], "other_changing_bonds": [{"atoms": "N9–H28", "length_ang": 1.341, "bond_order": 0.38}, {"atoms": "O13–H28", "length_ang": 1.168, "bond_order": 0.47}]}, {"point": "intermediate 1", "what": "an adduct", "molecules": "Si₃CH₁₁O₄⁻ + C₂H₉N₂⁺ + 3 H₂O", "free_energy_at_25_C_kJ_per_mol": {"ωB97M-V": 45.3, "PBE0-D3(BJ)": 47.2, "r²SCAN-D4": 41.8, "LC-ωPBE-D3(BJ)": 45.8, "ωB97M-V in C-PCM": 42.4}, "energy_without_thermal_terms_by_ωB97M-V_kJ_per_mol": -33.0, "centre": "Si2", "centre's_charge": 1.75, "centre's_neighbours": [{"atoms": "Si2–C7", "group": "CH₃, which leaves", "length_ang": 1.883, "bond_order": 0.76, "charge": -0.92}, {"atoms": "Si2–O1", "group": "OH", "length_ang": 1.688, "bond_order": 0.69, "charge": -0.9, "hydrogen_bonds_accepted": 1, "angle_from_the_leaving_atom": 119}, {"atoms": "Si2–O3", "group": "O(Si)", "length_ang": 1.828, "bond_order": 0.47, "charge": -1.01, "hydrogen_bonds_accepted": 1, "angle_from_the_leaving_atom": 93}, {"atoms": "Si2–O5", "group": "O(Si)", "length_ang": 1.796, "bond_order": 0.52, "charge": -1.05, "hydrogen_bonds_accepted": 0, "angle_from_the_leaving_atom": 95}, {"atoms": "Si2–O13", "group": "OH", "length_ang": 1.712, "bond_order": 0.66, "charge": -0.87, "hydrogen_bonds_accepted": 1, "angle_from_the_leaving_atom": 121}]}, {"point": "saddle 2", "what": "Between the two ends of its descents, Si2–C7 breaks and H36 moves from O13 to C7.", "unstable_mode_per_cm": "906i", "that_mode_mostly_changes": ["C7–H36", "O13–H36"], "free_energy_at_25_C_kJ_per_mol": {"ωB97M-V": 153.0, "PBE0-D3(BJ)": 151.4, "r²SCAN-D4": 143.4, "LC-ωPBE-D3(BJ)": 160.1, "ωB97M-V in C-PCM": 152.6}, "energy_without_thermal_terms_by_ωB97M-V_kJ_per_mol": 87.2, "centre": "Si2", "centre's_charge": 1.85, "centre's_neighbours": [{"atoms": "Si2–C7", "group": "CH₃, which leaves", "length_ang": 2.559, "bond_order": 0.23, "charge": -1.01}, {"atoms": "Si2–O1", "group": "OH", "length_ang": 1.663, "bond_order": 0.71, "charge": -0.87, "hydrogen_bonds_accepted": 1, "angle_from_the_leaving_atom": 84}, {"atoms": "Si2–O3", "group": "O(Si)", "length_ang": 1.69, "bond_order": 0.62, "charge": -1.01, "hydrogen_bonds_accepted": 1, "angle_from_the_leaving_atom": 173}, {"atoms": "Si2–O5", "group": "O(Si)", "length_ang": 1.642, "bond_order": 0.7, "charge": -1.0, "hydrogen_bonds_accepted": 0, "angle_from_the_leaving_atom": 87}, {"atoms": "Si2–O13", "group": "OH", "length_ang": 1.654, "bond_order": 0.72, "charge": -0.93, "hydrogen_bonds_accepted": 2, "angle_from_the_leaving_atom": 74}], "other_changing_bonds": [{"atoms": "C7–H36", "length_ang": 1.632, "bond_order": 0.24}, {"atoms": "O13–H36", "length_ang": 1.084, "bond_order": 0.56}]}, {"point": "the products' complex", "molecules": "Si₃H₇O₄⁻ + C₂H₉N₂⁺ + CH₄ + 3 H₂O", "free_energy_at_25_C_kJ_per_mol": {"ωB97M-V": -86.2, "PBE0-D3(BJ)": -86.9, "r²SCAN-D4": -97.7, "LC-ωPBE-D3(BJ)": -87.4, "ωB97M-V in C-PCM": -84.5}, "energy_without_thermal_terms_by_ωB97M-V_kJ_per_mol": -141.8, "centre": "Si2", "centre's_charge": 1.87, "centre's_neighbours": [{"atoms": "Si2–C7", "group": "CH₄, which leaves", "length_ang": 4.193, "bond_order": 0, "charge": -0.67}, {"atoms": "Si2–O1", "group": "OH", "length_ang": 1.638, "bond_order": 0.76, "charge": -0.96, "hydrogen_bonds_accepted": 0}, {"atoms": "Si2–O3", "group": "O(Si)", "length_ang": 1.653, "bond_order": 0.68, "charge": -1.02, "hydrogen_bonds_accepted": 0}, {"atoms": "Si2–O5", "group": "O(Si)", "length_ang": 1.647, "bond_order": 0.68, "charge": -1.02, "hydrogen_bonds_accepted": 0}, {"atoms": "Si2–O13", "group": "O", "length_ang": 1.593, "bond_order": 0.9, "charge": -1.04, "hydrogen_bonds_accepted": 3}]}], "barrier": {"at_25_C_kJ_per_mol": {"ωB97M-V": 153.0, "PBE0-D3(BJ)": 151.4, "r²SCAN-D4": 143.4, "LC-ωPBE-D3(BJ)": 160.1, "ωB97M-V in C-PCM": 152.6}, "range_over_the_methods_kJ_per_mol": 16.7, "that_range_as_percent_of_ωB97M-V's_barrier": 11, "by_ωB97M-V_it_runs": "from the separate reactants to saddle 2", "its_parts_by_ωB97M-V_kJ_per_mol": {"energy_in_a_vacuum": 78.1, "the_continuum": 9.1, "zero_point_energy": 6.3, "thermal_enthalpy": -2.8, "minus_T_times_entropy": 62.3}, "the_same_rise_by_the_structures'_B3LYP-D4_kJ_per_mol": 167.9}, "rates": [{"celsius": 25, "barrier_by_ωB97M-V_kJ_per_mol": 153.0, "log10_of_the_rate_per_second_with_1_mol_per_L_of_etchant": {"ωB97M-V": -14.0, "PBE0-D3(BJ)": -13.7, "r²SCAN-D4": -12.3, "LC-ωPBE-D3(BJ)": -15.3, "ωB97M-V in C-PCM": -13.9}, "log10_of_the_dilute_rate_constant_from_the_separate_reactants_by_ωB97M-V_L_per_mol_s": -14.0}, {"celsius": 80, "barrier_by_ωB97M-V_kJ_per_mol": 164.4, "log10_of_the_rate_per_second_with_1_mol_per_L_of_etchant": {"ωB97M-V": -11.4, "PBE0-D3(BJ)": -11.2, "r²SCAN-D4": -10.0, "LC-ωPBE-D3(BJ)": -12.5, "ωB97M-V in C-PCM": -11.4}}], "net_reaction": {"about": "That bond's reaction with the neutral reagent, between separate molecules in the continuum with no explicit water, each at 1 mol/L but for water, which is pure. Against eight measured equilibria, ωB97M-V's net reactions are 28 kJ/mol (109%) too favourable for the four in which HF replaces a borate's OH, and 6 (47%) off on average for the rest.", "smiles": "C[Si](O)(O[SiH3])O[SiH3] + O >> C + O[Si](O)(O[SiH3])O[SiH3]", "free_energy_at_25_C_kJ_per_mol": {"ωB97M-V": -96.2, "PBE0-D3(BJ)": -90.3, "r²SCAN-D4": -100.6, "LC-ωPBE-D3(BJ)": -90.8, "CCSD(T)": -98.0, "ωB97M-V in C-PCM": -104.9}, "energy_without_thermal_terms_by_ωB97M-V_kJ_per_mol": -86.4}, "starts_in_the_search": 8126, "series": ["Si–CH₃, with OH or OSiH₃ on the centre, in which what changes is the number of OSiH₃ groups on the centre", "Si(OSiH₃)₂(OH)–CH₃ with each etchant"], "structures_ang": {"the separate cluster": ["C -2.370 0.268 -0.592", "Si -0.568 0.614 -0.525", "O -0.275 1.961 -1.425", "O 0.326 -0.616 -1.134", "Si 1.053 -2.071 -0.889", "O -0.092 0.852 1.025", "Si 1.154 0.907 2.098", "H -2.609 -0.626 0.006", "H -2.947 1.116 -0.190", "H -2.694 0.088 -1.629", "H 0.640 2.259 -1.546", "H 2.512 -1.926 -1.109", "H 0.805 -2.539 0.496", "H 0.502 -3.053 -1.853", "H 1.724 2.275 2.136", "H 0.633 0.546 3.437", "H 2.209 -0.055 1.694"], "the reactants' complex": ["O 1.205 -0.108 -0.070", "Si 1.600 1.377 0.357", "O 0.682 1.847 1.666", "Si -0.244 3.097 2.185", "O 1.243 2.486 -0.827", "Si 0.289 2.854 -2.107", "C 3.386 1.599 0.798", "O -1.219 -3.842 -0.214", "N -0.782 -1.386 1.204", "C -2.019 -0.596 1.446", "C -2.479 0.189 0.228", "N -2.696 -0.661 -0.949", "O 2.675 -2.279 -0.011", "O -0.207 -0.865 -2.213", "O 0.887 -3.348 -1.872", "H 0.357 -0.510 -1.472", "H -0.977 2.659 3.397", "H 0.600 4.272 2.524", "H -1.222 3.500 1.142", "H -1.110 2.418 -1.877", "H 0.311 4.326 -2.293", "H 0.800 2.207 -3.341", "H 3.661 0.944 1.641", "H 3.599 2.640 1.091", "H 4.034 1.343 -0.056", "H 2.179 -1.401 -0.019", "H 3.554 -2.081 -0.366", "H -0.398 -1.719 2.095", "H -0.008 -0.826 0.718", "H -1.817 0.103 2.269", "H -2.801 -1.296 1.778", "H -1.726 0.949 -0.030", "H -3.390 0.735 0.535", "H -3.174 -0.123 -1.674", "H -3.319 -1.440 -0.721", "H -1.027 -4.589 0.373", "H -0.973 -2.241 0.637", "H -0.432 -3.778 -0.818", "H -1.115 -0.895 -1.802", "H 1.598 -3.082 -1.242", "H 0.473 -2.479 -2.111"], "saddle 1": ["O 0.167 1.624 0.394", "Si 0.004 1.146 -1.187", "O -0.971 -0.181 -1.448", "Si -2.565 -0.357 -1.792", "O -1.189 2.310 -1.601", "Si -1.893 3.607 -0.915", "C 1.310 1.562 -2.449", "O -0.620 -3.891 -0.642", "N 0.290 -1.592 1.314", "C 1.164 -1.658 2.499", "C 1.352 -0.298 3.159", "N 1.920 0.704 2.242", "O 1.369 -0.489 -0.665", "O 1.069 -2.529 -2.372", "O -1.925 0.648 1.957", "H 2.265 -0.207 -0.433", "H -2.860 -1.811 -1.727", "H -3.430 0.341 -0.808", "H -2.893 0.133 -3.154", "H -0.896 4.639 -0.520", "H -2.820 4.214 -1.905", "H -2.682 3.247 0.293", "H 2.304 1.645 -1.982", "H 1.085 2.507 -2.964", "H 1.372 0.762 -3.204", "H -1.501 -3.533 -0.829", "H -0.028 -3.433 -1.287", "H 0.891 -0.994 0.274", "H -0.587 -1.107 1.534", "H 0.757 -2.353 3.251", "H 2.140 -2.058 2.177", "H 0.377 0.077 3.511", "H 1.983 -0.447 4.053", "H 2.111 1.567 2.757", "H 0.870 1.224 1.007", "H 2.826 0.385 1.890", "H 0.038 -2.528 0.979", "H 1.920 -2.979 -2.485", "H 1.261 -1.747 -1.783", "H -1.234 1.070 1.396", "H -2.749 0.781 1.466"], "intermediate 1": ["O -1.611 0.072 -0.593", "Si -1.346 -0.414 1.002", "O 0.146 0.641 1.067", "Si 0.888 1.658 2.088", "O -2.659 -1.629 0.843", "Si -3.978 -1.688 -0.097", "C -2.182 0.526 2.405", "O -0.491 -1.659 -2.382", "N -0.290 2.179 -1.785", "C 0.764 1.754 -2.715", "C 1.972 1.173 -1.996", "N 1.633 -0.015 -1.170", "O -0.281 -1.714 1.326", "O 2.225 -1.734 2.269", "O 3.826 -1.282 0.120", "H 1.286 -1.724 1.934", "H 2.288 1.865 1.624", "H 0.938 1.148 3.485", "H 0.229 2.995 2.130", "H -3.682 -2.058 -1.510", "H -4.903 -2.728 0.437", "H -4.733 -0.402 -0.126", "H -1.658 0.327 3.356", "H -3.236 0.246 2.542", "H -2.133 1.614 2.235", "H -0.755 -2.558 1.322", "H 1.058 0.249 -0.331", "H -1.095 0.865 -0.926", "H -1.051 2.615 -2.308", "H 1.135 2.582 -3.345", "H 0.341 0.997 -3.394", "H 2.426 1.918 -1.325", "H 2.727 0.871 -2.734", "H 1.085 -0.714 -1.704", "H 2.493 -0.476 -0.800", "H -0.575 -2.567 -2.054", "H 0.066 2.898 -1.150", "H -1.017 -1.109 -1.749", "H 2.342 -2.607 2.672", "H 3.300 -1.463 0.942", "H 4.509 -0.651 0.392"], "saddle 2": ["O 0.750 -1.321 -1.852", "Si -0.682 -1.033 -1.056", "O -0.426 0.618 -0.800", "Si -1.011 1.939 -1.592", "O -2.010 -0.924 -2.015", "Si -3.345 -1.717 -2.548", "C -0.945 -3.575 -1.179", "O 1.635 -1.531 1.910", "N 0.463 1.157 1.853", "C 1.031 2.487 2.192", "C 2.490 2.613 1.784", "N 2.692 2.357 0.352", "O -0.858 -1.544 0.507", "O 2.898 -0.355 -0.261", "O -2.098 -0.023 2.406", "H 0.898 -2.253 -2.069", "H -2.468 2.105 -1.366", "H -0.303 3.118 -1.038", "H -0.752 1.855 -3.050", "H -4.030 -2.416 -1.436", "H -4.258 -0.694 -3.114", "H -2.999 -2.690 -3.610", "H -0.898 -3.563 -2.283", "H -0.101 -4.211 -0.844", "H -1.877 -4.116 -0.924", "H 2.187 -1.178 1.171", "H 0.761 -1.674 1.487", "H 0.343 1.021 0.830", "H 1.048 0.366 2.181", "H 0.936 2.628 3.277", "H 0.410 3.242 1.688", "H 2.820 3.622 2.090", "H 3.094 1.889 2.354", "H 2.101 2.977 -0.209", "H 3.655 2.585 0.099", "H -0.965 -2.535 0.079", "H -0.484 1.006 2.252", "H 2.207 -0.625 -0.901", "H 2.739 0.617 -0.086", "H -2.879 0.404 2.025", "H -1.767 -0.632 1.698"], "the products' complex": ["O -1.097 1.455 1.133", "Si -1.395 0.786 -0.332", "O -2.946 0.216 -0.293", "Si -3.811 -1.135 0.056", "O -1.425 1.995 -1.449", "Si -1.166 2.359 -3.027", "C 1.553 3.742 -0.721", "O -0.029 -4.243 0.059", "N 0.290 -1.805 1.506", "C 1.617 -1.515 2.108", "C 1.646 -0.219 2.902", "N 1.389 0.969 2.075", "O -0.347 -0.362 -0.682", "O -0.950 -2.597 -1.909", "O 2.172 0.109 -1.392", "H 1.310 2.871 -0.097", "H -2.973 -2.122 0.783", "H -4.966 -0.757 0.906", "H -4.314 -1.751 -1.196", "H 0.128 1.801 -3.492", "H -2.256 1.804 -3.869", "H -1.146 3.833 -3.169", "H 2.401 4.287 -0.283", "H 0.676 4.404 -0.777", "H 1.818 3.401 -1.733", "H -0.335 -3.720 -0.727", "H 0.798 -4.662 -0.221", "H 0.059 -1.169 0.681", "H -0.462 -1.723 2.200", "H 1.878 -2.349 2.774", "H 2.347 -1.491 1.285", "H 0.886 -0.259 3.699", "H 2.632 -0.174 3.398", "H 1.559 1.810 2.631", "H -0.167 1.261 1.498", "H 2.054 1.008 1.298", "H 0.251 -2.772 1.115", "H -0.726 -1.707 -1.490", "H -0.461 -2.619 -2.744", "H 2.287 1.070 -1.377", "H 1.219 -0.032 -1.127"]}, "run_times": ["search by a learned potential (OrbMol-v2) plus a model of solvation (41 atoms): 1,189 s on 32 vCPUs (AMD EPYC).", "convergence of saddles, with the descents to their ends, by B3LYP-D4 in C-PCM water, in PySCF, 2 runs (41 atoms): 1,282 to 1,457 s each on 16 vCPUs (AMD EPYC).", "relaxation of the lowest candidates by B3LYP-D4 in C-PCM water, in PySCF, 3 runs (41 atoms): 1,097 to 1,401 s each on 16 vCPUs (AMD EPYC).", "vibrations by B3LYP-D4 in C-PCM water, in PySCF, 10 runs (41 atoms): 773 to 1,240 s each on 32 vCPUs (AMD EPYC, Intel Xeon).", "search by a learned potential (OrbMol-v2) plus a model of solvation, 3 runs (15 to 24 atoms): 133 to 1,442 s each on 16 vCPUs (AMD EPYC).", "relaxation of the lowest candidates by B3LYP-D4 in C-PCM water, in PySCF, 2 runs (17 to 24 atoms): 146 to 288 s each on 8 vCPUs (AMD EPYC, Intel Xeon).", "vibrations by B3LYP-D4 in C-PCM water, in PySCF, 3 runs (15 to 24 atoms): 145 to 399 s each on 16 vCPUs (AMD EPYC).", "search by a learned potential (OrbMol-v2) plus a model of solvation, 2 runs (3 to 5 atoms): 10 to 12 s each on 4 vCPUs (AMD EPYC).", "relaxation of the lowest candidates by B3LYP-D4 in C-PCM water, in PySCF, 3 runs (3 to 15 atoms): 17 to 315 s each on 4 vCPUs (AMD EPYC, Intel Xeon).", "vibrations by B3LYP-D4 in C-PCM water, in PySCF, 2 runs (3 to 5 atoms): 7 to 10 s each on 4 vCPUs (AMD EPYC).", "def2-TZVPD single points in PySCF, in four functionals in SMD water, and in ωB97M-V also in C-PCM and a vacuum, 5 runs (41 atoms): 1,384 to 2,569 s each on 8 vCPUs (AMD EPYC, Intel Xeon).", "def2-TZVPD single points in PySCF, in four functionals in SMD water, and in ωB97M-V also in C-PCM and a vacuum, 5 runs (3 to 24 atoms): 18 to 461 s each on 4 vCPUs (AMD EPYC)."]}